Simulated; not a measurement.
{"formula": "Ti3Zn2Al4", "space_group": "C2/m", "property": "electric field gradients and quadrupole couplings", "method": {"name": "r²SCAN", "program": "dft", "known_error": "In our tests on 74 crystals, 83 quadrupole couplings of various elements lay typically 10% from the measured ones, and within 25% four times in five, though small ones can be far off."}, "notes": ["The gradients are for atoms at rest. Vzz is the tensor's principal value of largest size. A coupling is the size of eQVzz/h, for the isotope's tabulated quadrupole moment Q (Stone, IAEA, INDC(NDS)-0833, 2021). A site's number counts its element's sites in the structure's order."], "caution": "Some of these results are doubtful; see the notes after them.", "values": {"sites": {"Ti1": {"Vzz_1e21_V_per_m2": -6.29, "asymmetry": 0.09, "isotope": "49Ti", "quadrupole_coupling_size_MHz": 37.6, "highest_NQR_line_MHz": 8.04}, "Ti2": {"Vzz_1e21_V_per_m2": -6.28, "asymmetry": 0.03, "isotope": "49Ti", "quadrupole_coupling_size_MHz": 37.5, "highest_NQR_line_MHz": 8.04}, "Zn": {"Vzz_1e21_V_per_m2": 2.29, "asymmetry": 0.03, "isotope": "67Zn", "quadrupole_coupling_size_MHz": 6.76, "highest_NQR_line_MHz": 2.03}, "Al1": {"Vzz_1e21_V_per_m2": 1.93, "asymmetry": 0.09, "Vzz_axis": "at 89° to its shortest bond (to Zn)", "isotope": "27Al", "quadrupole_coupling_size_MHz": 6.83, "highest_NQR_line_MHz": 2.05}, "Al2": {"Vzz_1e21_V_per_m2": 1.85, "asymmetry": 0.0, "Vzz_axis": "at 90° to its shortest bond (to Zn)", "isotope": "27Al", "quadrupole_coupling_size_MHz": 6.57, "highest_NQR_line_MHz": 1.97}}}, "structure": {"cell": {"a": 9.449, "b": 4.278, "c": 7.968, "beta": 120.06}, "sites": [["Ti", "2a", 0, 0, 0], ["Ti", "4i", 0.3354, 0, 0.3318], ["Zn", "4i", 0.3879, 0, 0.7195], ["Al", "4i", 0.06, 0, 0.3895], ["Al", "4i", 0.2813, 0, 0.9421]], "relaxed_in": "r²SCAN", "starting_structure": "a calculated one from the Alexandria database"}, "ground_state": {"method": "r²SCAN", "program": "dft", "energy_above_hull_meV_per_atom": 50, "magnetic_order": "none"}, "notes_on_the_results": {"notes": ["By Löwdin's projections, Al1's p orbital along the axis of Vzz holds 0.89 electrons, and the two across it 0.97 each on average; Al2's p orbital along the axis of Vzz holds 0.88 electrons, and the two across it 0.91 each on average. These counts move charge from anions to cations, so they compare only between sites with like neighbours, and to about 0.03 electron. In our tests an imbalance of under 0.2 electron followed the gradient poorly.", "At Ti1, Ti2 and Zn, a coarser mesh of k-points may change the gradient by up to a quarter, or by 0.04 × 10²¹ V/m² where it is small."]}, "run_times": {"this_property": ["r²SCAN single point with electric field gradients, 2 runs (9 atoms): 14 s (1,536 k-points) and 30 s (2,880 k-points) on 16 vCPUs (AMD EPYC).", "r²SCAN single point (9 atoms, 720 k-points): 13 s on 16 vCPUs (AMD EPYC).", "Together these used 15 vCPU-minutes."]}}